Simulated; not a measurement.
{"formula": "AgCrSe2", "space_group": "R3m", "property": "altermagnetism and spin splitting", "method": {"name": "r²SCAN", "program": "dft", "known_error": "Its classing of a given order agreed with a second analysis for all 137 antiferromagnets in our tests, so it is as sure as the calculated order and structure."}, "notes": ["The remaining notes are on the crystal's structure and ground state.", "r²SCAN can choose the wrong magnetic order, or give one to a crystal that really has none."], "caution": "The crystal's structure or ground state is in some doubt; see the notes after the results.", "structure": {"cell": {"a": 3.73, "c": 21.102}, "sites": [["Ag", "3a", 0, 0, 0], ["Cr", "3a", 0, 0, 0.151], ["Se", "3a", 0, 0, 0.4169], ["Se", "3a", 0, 0, 0.8801]], "relaxed_in": "r²SCAN", "starting_structure": "a measured one from the Crystallography Open Database"}, "values": {"is_altermagnet": false, "largest_spin_moment_within_a_sphere_μB": 2.93}, "measured": ["Measured: ordered moment 2.7 μB (for Cr, neutron diffraction).", "Measured: ordered moment 2.55 μB (for Cr, powder neutron diffraction).", "Measured: ordered moment 2.53 μB (hexagonal delafossite-type, polar R3m, for Cr, 1.5 K, neutron powder diffraction)."], "ground_state": {"method": "r²SCAN", "program": "dft", "energy_above_hull_meV_per_atom": 0, "magnetic_order": "antiferromagnetic"}, "notes_on_the_results": {"notes": ["In the calculated order, spins are parallel out to 6.46 Å, and opposed in all of the Cr–Cr pairs at 7.36 Å and in none at 7.46 Å. The real crystal's pattern can be another.", "It isn't an altermagnet, since a translation takes one spin's atoms to the other's, which makes the two spins' bands the same at every k-point. None of the orders that were searched is one.", "The remaining notes are on the crystal's structure and ground state.", "Learned potentials relaxed some other structures of this formula and put them higher, and DFT didn't calculate them, so one may still be lower.", "Without a U, the gap in r²SCAN of a compound with moments on an open d shell can be several times too narrow."]}}